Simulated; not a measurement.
{"title": "HF splitting its H–F bond, from starts over Mo and NH, on bare β-Mo₂N(001) (after 1 HF)", "sort": "an anion's further protonation", "process": "chemical etching, by neutral molecules or atoms in a vacuum, with no ions, light or solvent", "equation": "*NH + HF(g) → F (on 1 Mo) + *NH–H", "notation": "A star marks an atom that is bound to the rest of the solid, a dot a dangling bond, and (g) one molecule or atom in the gas. A cation is written with every halogen that touches it, shared ones included, and without its other anions, so that isn't its valence.", "surface": "bare β-Mo₂N(001). The surface had already been through *Mo + *N + HF(g) → *Mo–F + *N–H. Each earlier step gave the lowest such product that a search found, whatever its barrier.", "molecules": ["HF, hydrogen fluoride"], "series": [{"series": "A molecule parts over two of the surface's atoms (the etchant: HF; the proton's relay: none; the earlier steps: 1 × HF on one anion; the atoms to which its halves are drawn: a cation and NH)", "what_changes": "the surface and its site", "here": "bare β-Mo₂N(001); Mo and NH"}, {"series": "A molecule parts over two of the surface's atoms (the etchant: HX; the proton's relay: none; the surface: bare β-Mo₂N(001); the earlier steps: 1 × HX on one N; the atoms to which its halves are drawn: Mo and NH)", "what_changes": "the halogen X", "here": "F"}], "method": {"slab": "The slab was cut from the bulk crystal, with 4 atomic layers. The lowest 2 are held at the bulk's places. The best arrangements from annealing with the learned potential PET-MAD-S were at most 0.01 eV lower in DFT. For this record DFT relaxed all but the 48 held atoms of the slab's 98 (Mo₆₄N₃₂HF), in a periodic cell of 12.01 by 12.01 Å at 90° (1.44 nm²) that is 22.5 Å high.", "dft": "Plane-wave PAW DFT, with a cutoff of 570 eV (around which the plane waves fade out), a 3×3 mesh of k-points centred on Γ, Gaussian smearing of 0.2 eV and a dipole correction. Each gas is one molecule in a box, at the same cutoff. Structures were converged on r²SCAN+rVV10's own forces, to 0.03 eV/Å unless a doubt says otherwise, by our optimiser, in which a learned potential only chooses the next point. Each energy is then a single point with a search for lower electronic states, magnetic ones included. The values in rev-vdW-DF2 and RPBE are such single points on r²SCAN+rVV10's structures, and not those methods' own minima or saddles. RPBE has no dispersion term, so can put a state that dispersion binds, as it does a large adsorbed molecule, far too high.", "search": "Paths were searched with the potential PET-MAD (PET-MAD-S 1.6, learned from r²SCAN without spin), with D3(BJ) added. From 6 choices of reacting atoms it relaxed 96 poses with the bonds half made, tried to climb from 15 of them to saddles, and drove the bonds from 10 other starts, and found 12 paths, repeats included. The choices were of these sorts: over two bonded atoms; over two atoms that aren't bonded. 8 of the lowest paths were then tried in DFT. The record gives one that runs downhill from the gas if there is one, and otherwise the lowest, preferring those without side reactions. Each saddle has a negative curvature in DFT, and was followed down on both sides. A lower path, or another reaction altogether, may exist. Any barrier between the gas and the path's start wasn't searched for in DFT. Beside those counts, a second search from 30 new starts, with another learned potential, offered DFT two further paths.", "zero_point_terms": "They are harmonic, from the vibrations of 12 atoms at and around the reacting bonds, with all the others held."}, "known_errors": ["This sort of step hasn't been checked against measurements. Where 17 saddles from the same search were set against experiments, mostly for small molecules on silicon and metals, r²SCAN+rVV10's energy from the gas was off by 0.38 eV on average (70% of their mean size), and too low in 16. In a related check of 14 measured bonds of H, O, Cl and I atoms to metals, r²SCAN+rVV10 overbound by a mean 12% (28% in the four with a halogen), where RPBE erred by 5%.", "In a random 44 steps with a whole barrier, a harder search from another seed moved that by a mean 0.04 eV (3%), and lowered no highest saddle by over 0.05 eV, but in two it found only a barrier 0.3 or 0.5 eV (5 or 48%) higher. Of eight with a partial or stray path, it lowered one by 1.05 eV (75% of those barriers' mean). Of 11 with no barrier, it gave a saddle in one. ", "Energies are electronic ones, extrapolated to no smearing, with no zero-point, thermal or entropy terms and no spin–orbit coupling. They hold for this slab and coverage, and the slab's size wasn't varied for this case.", "A surface that earlier steps prepared may not be in its lowest form. "], "doubts": ["Some of these results are doubtful; see the notes after them."], "reacting_bonds": {"mechanism_searched": "The molecule's F is drawn towards Mo, but may end elsewhere. Its H goes to NH.", "site_and_mechanism": "over two atoms that aren't bonded", "bonds_to_form": ["N81–H100"], "bonds_to_break": ["F99–H100"], "pairs_that_the_search_drew_together": ["Mo72–F99"]}, "outcome": "One saddle was found on the path. The lowest product found is F (on 2 Mo) + *NH–H.", "values": [{"quantity": "barrier, for a later part of the step", "definition": "The energy of the saddle less that of the adsorbed complex. The path itself starts 0.34 eV above the latter, and no barrier between those two was calculated.", "eV": {"r²SCAN+rVV10": 0.73, "rev-vdW-DF2": 0.81, "RPBE": 0.65}, "agreement": "The slab's 2 methods with dispersion span 0.08 eV, or 11% of r²SCAN+rVV10's value.", "zero_point_term_to_add_eV": {"r²SCAN+rVV10": -0.03}}, {"quantity": "saddle's energy from the gas, for a later part of the step", "definition": "The energy of the saddle less that of the reactants apart. It's negative where the saddle lies below the gas's level.", "eV": {"r²SCAN+rVV10": -0.24, "rev-vdW-DF2": 0.02, "RPBE": 0.3}, "agreement": "The slab's 2 methods with dispersion lie on both sides of zero, and span 0.26 eV, or 108% of r²SCAN+rVV10's value. RPBE, without dispersion, has the opposite sign to r²SCAN+rVV10.", "zero_point_term_to_add_eV": {"r²SCAN+rVV10": 0.02}}, {"quantity": "reverse barrier, for a part of the step", "definition": "The energy of the saddle less that of the path's end.", "eV": {"r²SCAN+rVV10": 1.43, "rev-vdW-DF2": 1.35, "RPBE": 1.39}, "agreement": "The slab's 2 methods with dispersion span 0.08 eV, or 6% of r²SCAN+rVV10's value.", "zero_point_term_to_add_eV": {"r²SCAN+rVV10": -0.11}}, {"quantity": "adsorption energy", "definition": "The energy of the adsorbed complex less that of the reactants apart. It's negative where the gas binds, before it reacts. Only places near the reacting sites were searched.", "eV": {"rev-vdW-DF2": -0.79, "RPBE": -0.34}, "zero_point_term_to_add_eV": {"r²SCAN+rVV10": 0.05}}, {"quantity": "reaction energy", "definition": "The energy of the path's end less that of the reactants apart. It's negative where the step releases energy. The product is the minimum in which this path ends, and may not be the lowest.", "eV": {"r²SCAN+rVV10": -1.67, "rev-vdW-DF2": -1.33, "RPBE": -1.08}, "agreement": "The slab's 2 methods with dispersion agree on the sign, and span 0.34 eV, or 20% of r²SCAN+rVV10's value. RPBE, without dispersion, has the same sign as r²SCAN+rVV10.", "zero_point_term_to_add_eV": {"r²SCAN+rVV10": 0.13}}, {"quantity": "reaction energy to the lowest product found", "definition": "The energy of the same bond's splitting, to the lowest product found, which another step's search on this surface had reached, and DFT relaxed again here. No path to that product was calculated. This case's series take this value. In it N81 is bonded to H98, H100, Mo80 and Mo93; F99 is bonded to Mo77 and Mo93; H100 is bonded to N81. The lowest product also has Mo77–N81 and N81–Mo94 parted, which its energy includes.", "eV": {"r²SCAN+rVV10": -1.81, "rev-vdW-DF2": -1.45, "RPBE": -1.13}, "agreement": "The slab's 2 methods with dispersion agree on the sign, and span 0.36 eV, or 20% of r²SCAN+rVV10's value. RPBE, without dispersion, has the same sign as r²SCAN+rVV10."}], "notes": ["In rev-vdW-DF2 the atoms' moments differ much from r²SCAN+rVV10's in the surface before the step, the saddle, the path's end and the adsorbed complex.", "In RPBE the atoms' moments differ much from r²SCAN+rVV10's in the surface before the step, the saddle, the path's end and the adsorbed complex."], "states": {"about": "All of these are r²SCAN+rVV10's, unless a key names another method. An atom's number is its place in the cell, and a bonded neighbour is any atom within about 1.3 times the sum of the covalent radii, which at a saddle can be a mere contact. Energies count from the surface before the step, with any arriving gas far away. An imaginary wavenumber is from DFT's curvature along a direction that the optimiser's model gave, so its size is a lower limit. Stiff vibrations are the harmonic ones above 1300 cm⁻¹, of the atoms around the reacting bonds alone. Atoms' moments are Hirshfeld's. Where a molecule has no bound empty level, its LUMO is a state of its box. A d band's centre is taken from 10 eV below the Fermi level to 5 eV above. The dipole is the whole cell's, and is positive where its positive end is on top.", "in_order": [{"state": "the surface before the step", "is": "a minimum", "stiff_vibrations_per_cm": [3319], "bonded_neighbours_Å": {"Mo72": "N64 2.13, N59 2.14, N35 2.21, Mo80 2.67, Mo79 2.70", "N81": "H98 1.03, Mo93 2.13, Mo94 2.18, Mo80 2.28, Mo77 2.28"}, "bader_charges_e": {"Mo72": 0.72, "N81": -1.39}, "moments_muB": {"cell": 0.12, "Mo72": 0.0, "N81": 0.0}, "work_function_eV": 3.97, "d_band_centres_from_the_fermi_level_eV": {"Mo72": -0.73}, "cell's_moment_by_method_muB": {"r²SCAN+rVV10": 0.1, "rev-vdW-DF2": 0.0, "RPBE": 0.0}, "dipole_e_Å": 0.15}, {"state": "the arriving gas", "is": "a molecule of HF", "lengths_Å": {"F99–H100": 0.92}, "stiff_vibrations_per_cm": [4095], "bonded_neighbours_Å": {"F99": "H100 0.92", "H100": "F99 0.92"}, "bader_charges_e": {"F99": -0.72, "H100": 0.72}, "homo_lumo_gap_eV": {"r²SCAN+rVV10": 9.73}}, {"state": "the adsorbed complex", "is": "a minimum off the path, the lowest that was found with the gas whole, which may lie at another site", "lengths_Å": {"F99–H100": 1.09, "F99–Mo80": 2.22, "H100–F97": 1.21}, "stiff_vibrations_per_cm": [1306, 1519, 3306], "bonded_neighbours_Å": {"Mo80": "N84 2.18, N81 2.32, F99 2.22, Mo65 2.66, Mo72 2.76, Mo56 2.84", "F97": "H100 1.21, Mo94 2.12", "F99": "H100 1.09, Mo80 2.22", "H100": "F99 1.09, F97 1.21"}, "bader_charges_e": {"Mo80": 0.79, "F97": -0.76, "F99": -0.77, "H100": 0.73, "sum over the atoms from the gas": -0.04}, "moments_muB": {"cell": -0.11, "Mo80": -0.02, "F97": 0.0, "F99": 0.0, "H100": 0.0}, "work_function_eV": 3.94, "dipole_e_Å": 0.17, "other_bonds_since_the_reactants": "Mo80–F99 and F97–H100 formed"}, {"state": "the path's start", "is": "a minimum", "energy_eV": -0.63, "lengths_Å": {"N81–H100": 2.92, "F99–H100": 1.1, "Mo72–F99": 4.35}, "other_bonds_since_the_reactants": "Mo80–F99 and F97–H100 formed, and Mo80–N81 and N81–Mo94 parted"}, {"state": "the saddle", "is": "a saddle", "energy_eV": -0.24, "lengths_Å": {"N81–H100": 2.07, "F99–H100": 0.96, "Mo72–F99": 4.24}, "angles_deg": {"F99–H100–N81": 137}, "imaginary_wavenumber_per_cm": 506, "stiff_vibrations_per_cm": [3281, 3435], "bonded_neighbours_Å": {"Mo72": "N64 2.12, N59 2.14, N35 2.22, Mo80 2.61, Mo79 2.66", "N81": "H98 1.02, Mo93 1.99, Mo77 2.03", "F99": "H100 0.96, Mo80 2.26", "H100": "F99 0.96"}, "bader_charges_e": {"Mo72": 0.71, "N81": -1.31, "F99": -0.78, "H100": 0.75, "sum over the atoms from the gas": -0.03}, "moments_muB": {"cell": 0.0, "Mo72": 0.01, "N81": 0.0, "F99": 0.0, "H100": 0.0}, "work_function_eV": 3.89, "dipole_e_Å": 0.2, "other_bonds_since_the_reactants": "Mo80–F99 formed, and Mo80–N81 and N81–Mo94 parted"}, {"state": "the path's end", "is": "a minimum", "energy_eV": -1.67, "lengths_Å": {"N81–H100": 1.02, "F99–H100": 2.18, "Mo72–F99": 4.03}, "stiff_vibrations_per_cm": [1532, 3403, 3524], "bonded_neighbours_Å": {"Mo72": "N64 2.11, N59 2.15, N35 2.23, Mo80 2.62, Mo79 2.68", "N81": "H98 1.01, H100 1.02, Mo77 2.15, Mo93 2.16", "F99": "Mo80 1.92", "H100": "N81 1.02"}, "bader_charges_e": {"Mo72": 0.69, "N81": -1.29, "F99": -0.69, "H100": 0.44, "sum over the atoms from the gas": -0.25}, "moments_muB": {"cell": -0.18, "Mo72": 0.02, "N81": 0.0, "F99": -0.01, "H100": 0.0}, "work_function_eV": 4.06, "dipole_e_Å": 0.06, "other_bonds_since_the_reactants": "Mo80–F99 formed, and Mo80–N81 and N81–Mo94 parted"}]}, "structures": {"about": "Positions in Å of the reacting groups and the atoms that hold them, with the vacuum along +z. The minima and saddles are r²SCAN+rVV10's. The slab is periodic in its plane, so two bonded atoms may be printed a cell apart.", "the path's start": "N35 0.00 9.01 8.09; N59 1.50 7.51 10.07; N64 -1.50 10.51 10.12; Mo72 -0.03 8.99 10.31; Mo77 -1.55 13.39 11.99; Mo79 -1.50 7.51 11.95; Mo80 1.47 10.53 11.84; N81 -1.36 12.04 13.45; Mo93 -1.63 10.59 12.19; F97 1.56 13.12 14.11; H98 -1.02 12.09 14.41; F99 1.41 10.86 13.97; H100 1.48 11.94 14.11", "the saddle": "N35 0.00 9.01 8.09; N59 1.50 7.51 10.07; N64 -1.50 10.51 10.12; Mo72 -0.03 8.99 10.31; Mo77 -1.53 13.37 11.95; Mo79 -1.48 7.50 11.96; Mo80 1.49 10.49 11.81; N81 -1.48 12.00 13.45; Mo93 -1.69 10.51 12.14; F97 1.25 13.34 13.98; H98 -2.00 12.08 14.32; F99 1.04 10.78 14.01; H100 0.46 11.55 14.02", "the path's end": "N35 0.00 9.01 8.09; N59 1.50 7.51 10.07; N64 -1.48 10.51 10.10; Mo72 -0.01 9.02 10.32; Mo77 -1.53 13.37 11.88; Mo79 -1.49 7.50 11.95; Mo80 1.48 10.50 11.89; N81 -1.42 12.04 13.56; Mo93 -1.65 10.45 12.10; F97 1.24 13.50 13.99; H98 -2.15 12.12 14.26; F99 1.20 10.69 13.78; H100 -0.51 12.02 14.03"}, "notes_on_the_results": {"doubts": ["In r²SCAN+rVV10 this slab is slightly lower with weak magnetic moments, which may be an artefact of the functional.", "By the path's start N81 has already moved by over 1 Å, with Mo80–N81 and N81–Mo94 parted. No saddle was located for that, and one may lie higher.", "The program warned of the electronic state or energy of the path's start (unconfirmed state)."]}, "run_times": ["search for the lowest product with the learned potential PET-MAD and D3(BJ) (98 atoms): 315 s on 16 vCPUs (AMD EPYC).", "r²SCAN+rVV10 relaxation, with the learned potential PET-MAD choosing the steps (96 atoms): 303 s on 16 vCPUs (AMD EPYC).", "r²SCAN+rVV10 single point, with a search for lower electronic states (96 atoms): 7,326 s on 16 vCPUs (Intel Xeon).", "r²SCAN+rVV10 relaxation of a molecule in the DFT code, with the learned potential PET-MAD choosing the steps (2 atoms): 11 s on 8 vCPUs (AMD EPYC).", "r²SCAN+rVV10 single point of a molecule in the DFT code, with a search for lower electronic states (2 atoms): 17 s on 8 vCPUs (AMD EPYC).", "r²SCAN+rVV10 relaxation, with the learned potential PET-MAD choosing the steps, 8 runs (98 to 100 atoms): 1,168 to 8,237 s each on 32 vCPUs (AMD EPYC, AMD EPYC 9755, Intel Xeon).", "r²SCAN+rVV10 single point, with a search for lower electronic states, 11 runs (98 to 100 atoms): 1,440 to 4,753 s each on 32 vCPUs (AMD EPYC, AMD EPYC 9755, Intel Xeon).", "relaxations with the learned potential PET-MAD and D3(BJ) (98 atoms): 286 s on 8 vCPUs (AMD EPYC).", "search for the step's paths with the learned potential PET-MAD and D3(BJ) (100 atoms): 3,946 s on 16 vCPUs (AMD EPYC).", "starts for a second search with the learned potential PET-MAD and D3(BJ) (100 atoms): 387 s on 8 vCPUs (AMD EPYC).", "searches for saddles and their ends with a learned potential, and not DFT (100 atoms): 50 s on one shared H100.", "single points on a second search's paths with the learned potential PET-MAD and D3(BJ) (100 atoms): 106 s on 4 vCPUs (AMD EPYC).", "r²SCAN+rVV10 search for saddles and their ends in the DFT code, with the learned potential PET-MAD choosing the steps (100 atoms): 26,908 s on 32 vCPUs (Intel Xeon).", "rev-vdW-DF2 single point, with a search for lower electronic states, 2 runs (98 to 100 atoms): 325 to 460 s each on 32 vCPUs (AMD EPYC, AMD EPYC 9755).", "RPBE single point, with a search for lower electronic states, 2 runs (98 to 100 atoms): 467 to 597 s each on 32 vCPUs (AMD EPYC 9755).", "rev-vdW-DF2 single point of a molecule in the DFT code, with a search for lower electronic states (2 atoms): 9 s on 8 vCPUs (AMD EPYC).", "RPBE single point of a molecule in the DFT code, with a search for lower electronic states (2 atoms): 6 s on 8 vCPUs (AMD EPYC).", "rev-vdW-DF2 single points on 3 structures in the DFT code, with a search for lower electronic states (100 atoms): 2,011 s on 32 vCPUs (Intel Xeon).", "RPBE single points on 3 structures in the DFT code, with a search for lower electronic states (100 atoms): 1,302 s on 32 vCPUs (Intel Xeon 6975P-C).", "r²SCAN+rVV10 force constants by finite differences in the DFT code, 4 runs (98 to 100 atoms): 4,206 to 7,619 s each on 32 vCPUs (AMD EPYC, AMD EPYC 9755, Intel Xeon, Intel Xeon 6975P-C).", "r²SCAN+rVV10 force constants by finite differences in the DFT code (2 atoms): 25 s on 8 vCPUs (AMD EPYC)."]}